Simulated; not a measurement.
{"formula": "BaGeTeO6", "space_group": "P312", "property": "point defect", "of": {"defect": "N on O's site"}, "method": {"name": "DD-RSH-CAM supercell at one k-point, with the atoms held where r²SCAN left them after a search in PBEsol, and corrected for its size", "program": "VASP 6.6.1, with our DFT code for the band gap and the permittivities, and pydefect 0.10.1 for the correction", "known_error": "Four deep acceptors' levels were 0.4 to 1.2 eV deeper than measured."}, "notes": ["Charges from +1 to −1 were calculated, in a supercell of 72 atoms whose images lie 10.2 Å apart. There, at one mean-value k-point, away from Γ, VASP relaxed eleven defect structures with PBEsol, and then, with r²SCAN, the best at each charge that the defect held. A relaxation stops, often at its first step in the second functional, once it is predicted to gain under 4 meV more in the first or 8 meV in the second, and that gain is counted. One that runs out of steps may have up to 50 meV left. The size correction (after Kumagai and Oba) uses a static permittivity of 7.8 to 10.6 by axis.", "VASP then ran DD-RSH-CAM on three of the defect's structures and on the perfect cell, with the atoms held. Those are the states that were stable in r²SCAN or might become so, and the hybrid hasn't tested any other charge. The valence-band top is the perfect cell's highest level, moved by r²SCAN's step from its k-point to the true top, and the gap of 7.1 eV is DD-RSH-CAM's by our DFT code. These values leave out spin–orbit coupling, which hardly changes the ground state's gap. DD-RSH-CAM's share of exact exchange falls from 100% at short range to 31% at long range, which is the inverse of the crystal's electronic permittivity, and is half way between at 0.3 Å.", "Each charge's spin was chosen at a k-point that splits degenerate levels, and in PBEsol unless another came close there, so a higher one may be the true one. Only the nearest neighbours are listed, so longer bonds may be left out.", "In our tests on nine oxides of Zn, Cd or main-group metals, DD-RSH-CAM's gap was always wider than the measured one, by 0.7 eV on average. So this gap may be too wide, and levels may lie nearer one edge or both than is given.", "The remaining notes are on the crystal's structure and ground state.", "The gap in r²SCAN is typically 20 to 30% too narrow, by our tests."], "caution": "Some of these results are doubtful; see the notes after them.", "structure": {"cell": {"a": 5.11, "c": 5.848}, "sites": [["Ba", "1a", 0, 0, 0], ["Ge", "1d", "1/3", "2/3", 0.5], ["Te", "1f", "2/3", "1/3", 0.5], ["O", "6l", 0.0039, 0.3885, 0.6856]], "relaxed_in": "r²SCAN", "starting_structure": "a calculated one, made by putting other elements into a structure from the Materials Project or the Crystallography Open Database and relaxing it with the learned potential PET-OMat"}, "values": {"host_band_gap_eV": 7.06, "stable_charges": [1, 0, -1], "transition_levels": [{"charges": "+1/0", "above_valence_band_eV": 2.95, "below_conduction_band_eV": 4.11}, {"charges": "0/-1", "above_valence_band_eV": 4.57, "below_conduction_band_eV": 2.49}]}, "ground_state": {"method": "r²SCAN", "program": "our DFT code", "energy_above_hull_meV_per_atom": 0, "magnetic_order": "none"}, "notes_on_the_results": {"notes": ["As the Fermi level rises through the gap, the defect's charge goes from +1 to 0, then −1. (+1/0) lies 2.95 eV above the valence-band top and 4.11 eV below the conduction-band bottom. (0/−1) lies 4.57 eV above the valence-band top and 2.49 eV below the conduction-band bottom.", "Counting from the valence-band top, the study from r²SCAN's energies, in HSE06's gap of 5.0 eV, has (+1/0) at 1.40 eV; (0/−1) at 2.98 eV. That puts (+1/0) 3.63 eV and (0/−1) 2.04 eV below HSE06's conduction-band bottom.", "At a charge of −1, it has 1 Ge at 1.87 Å, 1 Te at 1.92 Å and 1 Ba at 2.64 Å, where O had 1 Ge at 1.91 Å, 1 Te at 1.93 Å and 1 Ba at 2.70 Å. At a charge of 0, with one unpaired electron and 84% of the atoms' spin on one N, it has 1 Ge at 1.95 Å, 1 Te at 2.02 Å and 1 Ba at 2.77 Å, where O had 1 Ge at 1.91 Å, 1 Te at 1.93 Å and 1 Ba at 2.70 Å. At a charge of +1, with two unpaired electrons and 72% of the atoms' spin on one N, it has 1 Ge at 2.02 Å, 1 Te at 2.07 Å, 1 O at 2.30 Å and 1 Ba at 2.92 Å, where O had 1 Ge at 1.91 Å, 1 Te at 1.93 Å, 1 O at 2.46 Å and 1 Ba at 2.70 Å.", "At a charge of −1, DD-RSH-CAM leaves a force of 0.9 eV/Å, net of any in the perfect cell, on an atom, so that state might gain up to some tenths of an eV by relaxing.", "Another form of this crystal is 3 meV per atom lower, so this one may be unstable to a distortion that this supercell can't hold."]}, "run_times": {"this_property": ["Our DFT code, r²SCAN DFPT permittivity and Born charges with their ground state (9 atoms, 81 k-points, further k-points of its own for the field's response): 18 s on 4 vCPUs (AMD EPYC).", "Our DFT code, RPA@r²SCAN dielectric matrix at one q-point with its ground state (9 atoms, 3 k-points, 1,187 empty bands, 150 eV screening cutoff): 12 s on 16 vCPUs (Intel Xeon).", "Our DFT code, DD-RSH-CAM single point (9 atoms, 4×4×4 k-mesh): 28 s on 16 vCPUs (Intel Xeon).", "Our DFT code, DD-RSH-CAM's screened stand-in single point with band energies (9 atoms, 4×4×4 k-mesh, bands at 1 k-point): 33 s on 16 vCPUs (Intel Xeon).", "Our DFT code, r²SCAN single point (9 atoms, 81 k-points): 8 s on 4 vCPUs (Intel Xeon).", "Our DFT code, HSE06 single point with band energies (9 atoms, 4×4×4 k-mesh, bands at 1 k-point): 23 s on 16 vCPUs (AMD EPYC).", "Our DFT code, r²SCAN single point with band energies (9 atoms, 180 k-points, bands at 4 k-points): 15 s on 4 vCPUs (AMD EPYC).", "Our DFT code, r²SCAN DFPT Γ-point phonons, permittivity and Born charges with their ground state (9 atoms, 81 k-points, further k-points of its own for the field's response): 20 s on 16 vCPUs (AMD EPYC).", "pydefect, finite-size charge corrections, 12 runs: 2 to 4 s each on 4 vCPUs, summing to 33 s.", "Its runs, timed or not, include those on the perfect crystal, and the semilocal search for the defect's structures."]}}